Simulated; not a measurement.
{"step": "Mo(NH)I* → Mo(NH)* + I*", "face": "β-Mo₂N(001)", "about": "Part of a network of reactions for the thermal atomic layer deposition of Mo2N on itself. The slab was cut from the crystal at rev-vdW-DF2's lattice (a = 4.244, c = 7.987 Å), and is 10.3 Å thick, with its lowest 67% of atoms held and Mo and N outermost. In rev-vdW-DF2 it had the lowest surface energy of 12 endings with the film's own formula, of 8 low-index faces that aren't polar, each in its smallest cell. In rev-vdW-DF2's tests of this slab with Cl, CO and an adatom, a finer k-mesh than the energies' moved an energy of adsorption by up to 0.03 eV (1.3%), a wider cell (where the site was the same) by 0.01 eV (0.4%), and more held layers by 0.01 eV (0.6%), where the percentages are of those energies' mean size. In rev-vdW-DF2 3.5% of the bulk crystal's phonon modes are imaginary, down to 125i cm⁻¹, so it may distort, though this slab didn't. By that functional's static energies this ending would take up more N wherever the film is stable, so a lone fragment here binds to a face that would probably be partly covered. Vibrations are taken on a rigid slab, so by the reduced mass the stretch of a bond to one of its N, other than H's, can be a quarter or more too low. The film is taken to be this form of the crystal, though it may grow in another, or be amorphous.", "method": "Plane-wave PAW DFT in our DFT code. rev-vdW-DF2 made the structures and vibrations, from starts that learned potentials proposed, and r²SCAN+rVV10, optB88-vdW and RPBE are single points on those structures. optB88-vdW is close kin to rev-vdW-DF2, so their agreement shows little, and RPBE has no dispersion, so it binds large fragments too weakly. A star marks what is adsorbed. Each fragment is alone in its cell on a clean face, where a film that grows is crowded and rough. Energies are electronic, with no zero-point energy unless they say so. The slab is Mo72N36, with its lowest 72 atoms held, in a cell of 1.08 nm² by 25 Å, with a dipole correction. Its k-mesh is 2×2 shifted for structures and 3×3 shifted for energies, which are extrapolated from a Gaussian smearing of 0.2 eV. Each energy had a search for lower electronic states. rev-vdW-DF2's also tested for a magnet, and the other methods have spin only where it found one. Wavenumbers are with the slab held still, so by the reduced mass the stretch of a bond to one of its atoms is too low, by up to about half where that atom is much the lighter. Reactants and products are each at their lowest found, and apart, from runs that aren't among those timed here. Atoms count as bonded within 1.22 times the sum of their covalent radii plus 0.1 Å, and hollows of different stacking aren't told apart.", "search": "The learned potential PET-MAD began 18 scans and 40 guesses with the bonds half made, and refined the lowest, which it also tried at 24 other places. Another learned potential climbed from 32 copies of the lowest tops. DFT tried 5 of the lowest paths, and a lower one may exist. Moves between sites and conformers are taken to be faster than the step. One calculator jumped between all these structures, which is the likely cause of any warning on its trajectory's energy.", "known_errors": ["Against 15 barriers of small molecules on Ru, Rh, Ir and NiAl, derived from measurements (three are those of functionals that match molecular beams, one of them RPBE), the mean absolute error was 0.41 eV (46% of the mean size) in rev-vdW-DF2, 0.50 (55%) in r²SCAN+rVV10, 0.35 (39%) in optB88-vdW and 0.16 (18%) in RPBE. On average rev-vdW-DF2 put the 7 from the gas 0.56 eV (77%) too low, the 5 splittings on the surface 0.29 eV (31%) too low and the 3 recombinations 0.28 eV (22%) too high. In rev-vdW-DF2, 29 differences between them of over 0.2 eV (0.87 on average) were 58% off, and 86% had the right sign. So rev-vdW-DF2 missed our pass mark (0.2 eV and 25%, with differences under 50% off and 85% right in sign). RPBE met it. Trends between faces are barely tested. No measured case had a halogen, a precursor or a large ligand, or was on Mo or a silicide.", "In all 26 whole reactions that were checked against tabulated enthalpies (of metal halides, carbonyls and RuO₄), all four methods put the way from the gaseous precursor to the film too far uphill, by a mean 1.6 to 1.9 eV a molecule (47% to 57% of the mean size). Their spread doesn't show this error, and how it's shared among the steps is unknown.", "A random 162 steps were searched again on PET-MAD alone, about three times as hard and from another seed. In rev-vdW-DF2 its top was over 0.1 eV lower (about 14% of a typical barrier) in 24, and that much higher in 11. Only 10 of the lower ones were converged saddles that lead to the products, and those were at most 0.5 eV lower.", "As a test of the program alone, VASP made r²SCAN+rVV10 single points on the same structures for 1099 steps of smaller fragments without spin. Its barriers differed from our DFT code's by a mean 0.004 eV (0.6% of their mean size), and by at most 0.03."], "outcome": "The top is a saddle that was converged on DFT's forces, with a negative curvature along its mode. DFT relaxations from its two sides gave the structures before and after it. Those could stop at 0.05 eV/Å, so either may be a shelf and no true minimum.", "top_above_the_reactants_eV": {"rev-vdW-DF2": 0.41, "r²SCAN+rVV10": 0.48, "optB88-vdW": 0.43, "RPBE": 0.54, "range": "0.13 eV, 28% of their mean size (0.07 eV without RPBE)"}, "reaction_energy_eV": {"rev-vdW-DF2": 0.27, "r²SCAN+rVV10": 0.36, "optB88-vdW": 0.3, "RPBE": 0.46, "range": "0.19 eV, 55% of their mean size (0.09 eV without RPBE)", "signs": "agree"}, "rates": {"about": "By transition-state theory, at kT/h over the highest in free energy of the top and the two sides, with no tunnelling, diffusion or count of equivalent paths. Where two fragments meet, a constant is per site, and is to be multiplied by both coverages. The adsorbate's atoms vibrate harmonically on a rigid slab, with imaginary modes and those under 50 cm⁻¹ raised to that, which understates the entropy of what is loosely bound.", "°C": [200, 300, 400], "forward": {"rev-vdW-DF2_zero_point_change_to_the_top_eV": -0.02, "rev-vdW-DF2_prefactor_over_the_top_at_300_°C_per_s": "3.9e+12", "log10_rate_constant_per_s": {"rev-vdW-DF2": [8.4, 9.1, 9.7], "r²SCAN+rVV10": [7.7, 8.6, 9.2], "optB88-vdW": [8.3, 9.0, 9.6], "RPBE": [7.0, 8.0, 8.7], "range": [1.4, 1.1, 1.0], "range_without_RPBE": [0.7, 0.5, 0.5]}}, "backward": {"rev-vdW-DF2_zero_point_change_to_the_top_eV": 0.0, "rev-vdW-DF2_prefactor_over_the_top_at_300_°C_per_s": "1.9e+12", "log10_rate_constant_per_s": {"rev-vdW-DF2": [10.8, 11.0, 11.2], "r²SCAN+rVV10": [11.1, 11.3, 11.4], "optB88-vdW": [11.0, 11.2, 11.4], "RPBE": [11.5, 11.7, 11.8], "range": [0.7, 0.7, 0.6], "range_without_RPBE": [0.3, 0.3, 0.2]}}}, "in_rev-vdW-DF2": {"apart": {"Mo(NH)I*": "Mo to 4 Mo; I to 1 Mo; N to 1 Mo", "Mo(NH)*": "Mo to 4 Mo; N to 1 Mo", "I*": "I to 4 Mo"}, "along_the_path": {"before": {"eV_against_the_top_on_the_structures_mesh": -0.42, "parting_Mo1–I2_Å": 2.72, "bonded": "Mo to 4 Mo; I to 1 Mo; N to 1 Mo"}, "top": {"eV_against_the_top_on_the_structures_mesh": 0.0, "parting_Mo1–I2_Å": 3.59, "bonded": "Mo to 4 Mo; I to 3 Mo; N to 1 Mo"}, "after": {"eV_against_the_top_on_the_structures_mesh": -0.05, "parting_Mo1–I2_Å": 4.14, "bonded": "Mo to 4 Mo; I to 4 Mo; N to 1 Mo"}}, "at_the_top": {"bonds_to_the_slab_Å": {"Mo1–Mo(s)": [2.63, 2.64, 2.78, 2.78], "I2–Mo(s)": [2.82, 3.13, 3.2], "N3–Mo(s)": [2.03]}, "own_bonds_Å": {"Mo1–N3": 1.87, "N3–H4": 1.03}, "bader_charge_e": -0.73, "bader_charges_e": {"Mo1": 0.5, "I2": -0.46, "N3": -1.16, "H4": 0.38}, "work_function_eV": {"clean": 4.15, "with_it": 3.85}, "d_band_centre_of_the_bonded_atoms_when_clean_eV": -0.32, "largest_move_of_a_slab_atom_Å": 0.15, "wavenumbers_cm-1": "36i 36 94 110 113 148 165 307 449 597 721 3365", "structure_Å": "Mo1 0.00 0.00 1.50; I2 -2.55 -2.47 2.05; N3 1.30 1.30 1.80; H4 1.73 1.75 2.61; Mo(s) 1.55 1.55 -0.20; Mo(s) -1.48 -1.45 -0.35; Mo(s) 1.46 -1.35 -0.21; Mo(s) -1.35 1.49 -0.21; Mo(s) -4.43 -1.49 -0.25; Mo(s) -1.50 -4.42 -0.26"}}, "doubts": ["Some of these results are doubtful; see the notes after them."], "notes_on_the_results": {"doubts": ["Mo(NH)I* had the program's warning on its electronic state: density in vacuum.", "Mo(NH)* had the program's warning on its electronic state: density in vacuum.", "The top had the program's warning on its electronic state: density in vacuum."]}, "run_times": ["a search for a fragment's poses with the learned potential PET-MAD (112 atoms): 710 s on 16 vCPUs (Intel Xeon).", "a search for a step's saddles with the learned potential PET-MAD (112 atoms): 1,343 s on 16 vCPUs (Intel Xeon).", "rev-vdW-DF2 search for a saddle and its ends in our DFT code, with the learned potential PET-MAD choosing the steps, 2 runs (112 atoms): 630 to 2,343 s each on 16 vCPUs (AMD EPYC).", "rev-vdW-DF2 relaxation of a slab in our DFT code (108 atoms): 56 s on 16 vCPUs (AMD EPYC).", "rev-vdW-DF2 single point on a slab in our DFT code, with a search for lower electronic states, 3 runs (108 to 112 atoms): 35 to 1,326 s each on 16 vCPUs (AMD EPYC, Intel Xeon).", "r²SCAN+rVV10 single point on a slab in our DFT code, with a search for lower electronic states, 2 runs (108 to 112 atoms): 332 to 382 s each on 16 vCPUs (Intel Xeon).", "optB88-vdW single point on a slab in our DFT code, with a search for lower electronic states, 2 runs (108 to 112 atoms): 102 to 247 s each on 16 vCPUs (AMD EPYC, Intel Xeon).", "RPBE single point on a slab in our DFT code, with a search for lower electronic states, 2 runs (108 to 112 atoms): 180 to 236 s each on 16 vCPUs (Intel Xeon).", "searches for saddles and their ends with a learned potential, and not DFT (112 atoms): 33 s on one shared H100.", "rev-vdW-DF2 force constants of an adsorbate by finite differences in our DFT code (112 atoms): 1,351 s on 16 vCPUs (Intel Xeon)."]}